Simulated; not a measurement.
{"material": "amorphous SiO₂/largely crystalline HfO₂ with an oxide layer of 50% Ce and 50% Ge", "family": "dipole layers between amorphous silica and largely crystalline hafnia", "design": {"dopant": "Ge", "codopant": "Ce", "share": 50}, "added_cations_1e14_per_cm2": {"Ce": 3.63, "Ge": 3.63}, "method": "Learned potentials made this structure. NEP89 quenched the two films, and PET-MAD relaxed them, and then, with every mass set to 25 u, melted the middle of the stack at 5000 K, held it at 3200 K for 4.5 ps, cooled it to 1400 K in 9 ps and then to 100 K, and relaxed it. r²SCAN at 500 eV (PAW, Γ point, dipole correction) then relaxed it for up to 12 steps, towards 0.12 eV/Å. Atoms tagged 0 stayed where the potentials put them, and those tagged 2 moved as one body. The undoped stacks' and crystalline oxides' values were calculated beforehand in the DFT code, with the same PAW files. A threshold shift is the vacuum step of a blank, which is the same stack with a layer of HfO₂, less this stack's.", "check_against_measurements": "This method missed its check: for six elements, differences between mean shifts were 0.32 V off, where 0.25 was allowed and predicting no change gives 0.44. That supports a large change's direction, and not its size. The other quantities are unchecked. No measured shift was compared for Ce. No measured shift was compared for Ge.", "limits": "There is no silicon channel, gate metal or fixed charge, and the layer was put at the interface by hand. The potentials have no explicit long-range electrostatics. PET-MAD's energies favour large dipoles more than r²SCAN's do, so it probably exaggerates differences between layers. The slab's free faces can set its gap. The melt's height is fixed by an assumed volume for each oxide, which the added thickness mostly repeats.", "note": "This is one small glass. Its step scatters from glass to glass by 0.6 to 1.2 V, depending on the layer, so only the mean of many is a prediction. A state's shares are as the DFT code divides it among the atoms, and another division would give other shares.", "zero_of_the_shifts": "The blank only adds HfO₂ to HfO₂, which should shift nothing, yet its vacuum step lies 0.26 ± 0.05 V from that of the stack with no layer, for an unknown cause. So the zero of these shifts is unsure by about that much, and those from the blank were mostly more negative than the measured ones.", "threshold_shift_of_all_cells_V": {"mean": -0.392, "standard_error": 0.061, "cells": 122, "mean_from_the_stack_with_no_layer": -0.126}, "r2SCAN": {"vacuum_step_hafnia_less_silica_eV": -1.098, "slab_gap_eV": 1.524, "highest_filled_state_shares": {"O": 0.93, "Si": 0.0, "Hf": 0.05, "Ce": 0.02, "Ge": 0.0}, "lowest_empty_state_shares": {"O": 0.05, "Si": 0.0, "Hf": 0.0, "Ce": 0.95, "Ge": 0.0}, "threshold_shift_V": -0.131, "largest_force_left_eV_per_angstrom": 0.072, "dopants": {"Ce": {"effective_coordination_number": 5.18, "oxygen_bond_angstrom": 2.248, "share_of_its_oxygens_on_Si": 0.35, "share_of_its_oxygens_on_Hf": 0.5}, "Ge": {"effective_coordination_number": 3.95, "oxygen_bond_angstrom": 1.746, "share_of_its_oxygens_on_Si": 0.5, "share_of_its_oxygens_on_Hf": 0.29}}, "Si_O_Si_bridges": 40, "oxygens_on_one_Si": 16, "O_O_bonds": 0}, "structure_from_the_learned_potentials": {"cell_angstrom": [10.5, 10.5, 29.0], "elements": "O Si O O Si Si O O O O O Si O Si O Si O O Si O O O O Si Si O Si O Si O Si O O O Si Si O O Si O O O Si O Si O Si Si Si O O O Si Si O O O Si O O O O O O O Si O O O O O O O O O Hf Hf O O O O O O O O Hf O O O O O O O Hf O O O O O O Hf Hf O O O O Hf O Hf Hf O O O Hf Hf O O O O Hf O O O Hf O Hf O O O Hf Hf Hf O Hf O Hf O Hf Hf Hf Hf O O Hf O O O Ce O O Ge O O O O Ce Ce O Ge Ge O O Ge Ce O O O O", "tags": "100000110010011000101101101111001010101110010001001100001110001000001010212211122222122112221212211112211111122111121221112122222222221111221111111111111111111111111111", "positions_angstrom": [[8.41, 9.712, 9.523], [5.124, 1.172, 6.096], [5.323, 3.706, 8.434], [8.865, 1.651, 5.799], [7.66, 2.62, 6.318], [10.136, 1.412, 6.769], [7.896, 0.744, 11.813], [4.251, 0.233, 10.186], [8.237, 4.099, 6.065], [4.528, 6.225, 8.44], [10.033, 10.024, 11.538], [8.641, 9.618, 7.926], [7.549, 8.554, 5.074], [4.822, 1.404, 11.114], [3.658, 2.495, 11.223], [0.167, 6.698, 8.46], [8.772, 8.165, 7.224], [3.753, 8.69, 8.901], [3.047, 10.083, 9.327], [9.89, 0.076, 7.647], [1.704, 3.88, 12.075], [5.141, 1.017, 12.639], [0.75, 8.021, 7.664], [1.118, 10.273, 11.892], [8.891, 0.297, 10.637], [2.434, 0.303, 7.96], [6.697, 7.464, 11.15], [7.687, 6.192, 10.776], [2.486, 3.453, 10.715], [3.227, 4.554, 9.82], [5.025, 7.752, 8.484], [9.002, 6.321, 5.255], [6.08, 1.94, 10.207], [10.246, 2.674, 7.798], [9.305, 9.945, 16.926], [6.013, 2.256, 8.631], [9.534, 1.605, 10.005], [3.163, 4.462, 7.037], [10.313, 2.866, 9.412], [7.396, 8.605, 12.093], [5.672, 6.92, 12.307], [3.552, 1.296, 5.716], [1.809, 5.321, 6.734], [1.162, 1.302, 12.539], [9.44, 5.14, 6.284], [1.423, 5.681, 8.287], [2.34, 0.419, 6.35], [1.204, 2.808, 13.214], [8.935, 7.883, 5.615], [7.305, 10.165, 7.201], [1.864, 10.039, 10.467], [2.771, 9.987, 18.361], [4.047, 4.688, 8.429], [1.264, 8.144, 6.115], [5.156, 1.198, 7.734], [0.493, 4.634, 6.014], [6.09, 7.922, 9.708], [5.604, 1.406, 14.157], [9.651, 4.202, 10.047], [9.471, 5.82, 7.761], [0.996, 1.225, 5.944], [10.416, 8.448, 5.211], [1.373, 9.199, 13.061], [2.024, 6.709, 5.868], [6.22, 2.295, 5.606], [6.49, 9.203, 6.153], [7.465, 2.416, 7.922], [5.609, 8.139, 7.009], [10.258, 6.999, 9.972], [2.268, 9.375, 5.827], [1.383, 2.729, 9.779], [5.518, 10.246, 5.418], [4.453, 4.894, 23.876], [0.328, 1.28, 20.136], [6.937, 10.143, 22.108], [8.412, 3.143, 23.495], [4.195, 6.623, 19.799], [5.534, 8.275, 20.091], [8.205, 1.33, 20.258], [1.687, 3.14, 22.109], [4.455, 8.392, 23.872], [6.934, 3.144, 22.113], [9.66, 3.152, 21.908], [4.455, 1.393, 23.873], [3.01, 8.324, 20.242], [5.822, 4.894, 22.403], [4.413, 10.145, 21.916], [0.403, 3.027, 18.232], [5.519, 1.332, 20.321], [1.688, 6.64, 22.112], [2.013, 1.388, 23.923], [9.707, 1.395, 23.861], [1.682, 0.853, 16.324], [0.574, 4.89, 22.394], [3.073, 4.795, 19.58], [7.267, 8.394, 23.924], [2.012, 4.888, 23.924], [8.318, 4.893, 20.093], [8.905, 8.148, 14.13], [2.932, 6.983, 18.112], [6.762, 8.201, 18.083], [0.577, 8.389, 22.392], [4.409, 6.645, 21.917], [2.935, 2.704, 17.486], [5.823, 10.156, 18.346], [9.895, 10.216, 15.46], [4.274, 10.076, 19.768], [0.112, 9.836, 18.042], [6.888, 4.768, 18.57], [0.578, 1.389, 22.392], [7.268, 1.392, 23.923], [5.552, 4.935, 20.261], [3.045, 1.467, 19.815], [9.377, 10.219, 19.853], [4.179, 3.118, 19.801], [2.013, 8.391, 23.923], [5.564, 3.029, 18.405], [6.936, 6.643, 22.113], [1.69, 10.14, 22.106], [9.376, 6.647, 19.729], [4.416, 1.385, 15.267], [7.919, 6.506, 18.28], [9.706, 4.895, 23.869], [9.551, 3.197, 19.799], [9.708, 8.392, 23.864], [8.413, 6.641, 23.496], [4.408, 3.148, 21.918], [9.66, 6.644, 21.907], [7.266, 4.893, 23.926], [3.158, 3.139, 23.502], [8.414, 10.141, 23.493], [5.825, 1.392, 22.401], [9.663, 10.144, 21.907], [3.16, 10.139, 23.499], [0.252, 8.453, 20.305], [6.871, 1.464, 18.74], [5.374, 6.47, 18.083], [4.07, 6.703, 16.323], [3.159, 6.639, 23.502], [5.826, 8.393, 22.401], [1.608, 1.278, 18.33], [0.292, 4.921, 20.18], [6.231, 2.919, 14.116], [1.603, 8.379, 18.779], [5.292, 5.695, 14.826], [10.19, 3.294, 13.677], [8.097, 3.097, 18.423], [1.586, 4.902, 17.88], [2.228, 2.912, 14.457], [5.736, 8.013, 16.039], [9.669, 4.982, 13.918], [8.522, 0.517, 17.867], [6.732, 0.296, 14.536], [0.287, 6.823, 18.231], [0.09, 5.855, 15.093], [0.653, 8.017, 14.737], [6.667, 7.486, 14.131], [2.964, 5.061, 16.371], [9.353, 5.75, 10.823], [2.865, 1.994, 15.811], [8.239, 8.581, 19.62], [6.958, 4.417, 16.58], [6.509, 4.406, 14.964], [8.55, 10.192, 13.54], [2.535, 7.8, 15.541], [7.89, 5.2, 14.084], [10.01, 5.851, 12.426], [8.296, 8.701, 16.844]]}, "structure_after_r2SCAN": {"cell_angstrom": [10.5, 10.5, 29.0], "elements": "O Si O O Si Si O O O O O Si O Si O Si O O Si O O O O Si Si O Si O Si O Si O O O Si Si O O Si O O O Si O Si O Si Si Si O O O Si Si O O O Si O O O O O O O Si O O O O O O O O O Hf Hf O O O O O O O O Hf O O O O O O O Hf O O O O O O Hf Hf O O O O Hf O Hf Hf O O O Hf Hf O O O O Hf O O O Hf O Hf O O O Hf Hf Hf O Hf O Hf O Hf Hf Hf Hf O O Hf O O O Ce O O Ge O O O O Ce Ce O Ge Ge O O Ge Ce O O O O", "tags": "100000110010011000101101101111001010101110010001001100001110001000001010212211122222122112221212211112211111122111121221112122222222221111221111111111111111111111111111", "positions_angstrom": [[8.393, 9.702, 9.512], [5.124, 1.172, 6.096], [5.323, 3.706, 8.434], [8.865, 1.651, 5.799], [7.66, 2.62, 6.318], [10.136, 1.412, 6.769], [7.964, 0.612, 11.851], [4.067, 0.348, 10.078], [8.237, 4.099, 6.065], [4.528, 6.225, 8.44], [10.024, 9.822, 11.473], [8.641, 9.618, 7.926], [7.549, 8.554, 5.074], [4.851, 1.297, 11.069], [3.864, 2.535, 11.327], [0.167, 6.698, 8.46], [8.772, 8.165, 7.224], [3.753, 8.69, 8.901], [2.978, 10.028, 9.275], [9.89, 0.076, 7.647], [1.768, 3.6, 12.126], [5.103, 0.513, 12.445], [0.75, 8.021, 7.664], [1.132, 9.921, 11.777], [8.931, 0.238, 10.638], [2.434, 0.303, 7.96], [6.713, 7.265, 11.1], [7.743, 6.033, 10.707], [2.597, 3.338, 10.744], [3.233, 4.501, 9.831], [5.025, 7.752, 8.484], [9.002, 6.321, 5.255], [6.123, 1.82, 10.178], [10.246, 2.674, 7.798], [9.25, 8.902, 16.636], [6.013, 2.256, 8.631], [9.652, 1.522, 10.049], [3.163, 4.462, 7.037], [10.427, 2.771, 9.411], [7.429, 8.403, 12.011], [5.731, 6.662, 12.252], [3.552, 1.296, 5.716], [1.809, 5.321, 6.734], [1.342, 0.934, 12.364], [9.44, 5.14, 6.284], [1.423, 5.681, 8.287], [2.34, 0.419, 6.35], [1.252, 2.383, 13.104], [8.935, 7.883, 5.615], [7.305, 10.165, 7.201], [1.786, 9.729, 10.322], [2.723, 8.966, 18.045], [4.047, 4.688, 8.429], [1.264, 8.144, 6.115], [5.156, 1.198, 7.734], [0.493, 4.634, 6.014], [6.104, 7.836, 9.703], [5.643, 0.827, 13.946], [9.757, 4.113, 9.996], [9.471, 5.82, 7.761], [0.996, 1.225, 5.944], [10.416, 8.448, 5.211], [1.374, 8.765, 12.856], [2.024, 6.709, 5.868], [6.22, 2.295, 5.606], [6.49, 9.203, 6.153], [7.465, 2.416, 7.922], [5.609, 8.139, 7.009], [10.284, 6.947, 9.995], [2.268, 9.375, 5.827], [1.506, 2.61, 9.771], [5.518, 10.246, 5.418], [4.448, 3.827, 23.546], [0.33, 0.202, 19.783], [6.932, 9.076, 21.778], [8.407, 2.076, 23.165], [4.184, 5.572, 19.486], [5.543, 7.217, 19.763], [8.199, 0.296, 19.953], [1.682, 2.073, 21.779], [4.45, 7.325, 23.542], [6.929, 2.077, 21.782], [9.654, 2.084, 21.578], [4.45, 0.326, 23.543], [3.01, 7.297, 19.928], [5.817, 3.827, 22.072], [4.407, 9.078, 21.585], [0.398, 2.001, 17.92], [5.499, 0.319, 19.99], [1.682, 5.573, 21.781], [2.007, 0.321, 23.593], [9.702, 0.328, 23.531], [1.793, 0.018, 16.011], [0.568, 3.823, 22.064], [3.046, 3.792, 19.316], [7.262, 7.327, 23.594], [2.007, 3.82, 23.594], [8.314, 3.834, 19.752], [8.948, 7.474, 13.834], [2.916, 5.976, 17.809], [6.704, 7.172, 17.859], [0.572, 7.322, 22.062], [4.403, 5.578, 21.587], [2.957, 1.802, 17.378], [5.79, 9.136, 18.07], [9.876, 9.377, 15.235], [4.234, 9.057, 19.458], [0.066, 8.716, 17.684], [6.898, 3.735, 18.238], [0.572, 0.322, 22.061], [7.262, 0.325, 23.592], [5.541, 3.874, 19.919], [3.041, 0.415, 19.537], [9.363, 9.176, 19.544], [4.173, 2.096, 19.442], [2.007, 7.324, 23.593], [5.572, 2.008, 18.048], [6.931, 5.576, 21.783], [1.684, 9.073, 21.776], [9.367, 5.604, 19.424], [4.474, 0.885, 15.061], [7.906, 5.505, 17.99], [9.7, 3.828, 23.538], [9.532, 2.138, 19.465], [9.702, 7.324, 23.534], [8.408, 5.574, 23.166], [4.402, 2.081, 21.588], [9.655, 5.577, 21.577], [7.26, 3.826, 23.596], [3.153, 2.072, 23.172], [8.408, 9.074, 23.163], [5.819, 0.325, 22.071], [9.658, 9.076, 21.577], [3.154, 9.072, 23.169], [0.236, 7.407, 19.986], [6.852, 0.43, 18.441], [5.366, 5.435, 17.76], [4.018, 5.771, 16.023], [3.154, 5.572, 23.172], [5.82, 7.326, 22.071], [1.627, 0.276, 18.05], [0.284, 3.862, 19.845], [6.341, 2.289, 13.764], [1.587, 7.345, 18.477], [5.366, 4.982, 14.572], [10.182, 2.776, 13.445], [8.09, 2.04, 18.078], [1.573, 3.908, 17.628], [2.125, 2.335, 14.445], [5.646, 7.21, 15.901], [9.685, 4.448, 13.728], [8.485, -0.558, 17.602], [6.706, -0.314, 14.397], [0.286, 5.764, 17.962], [0.114, 5.213, 14.959], [0.679, 7.314, 14.349], [6.798, 6.914, 14.129], [3.064, 4.071, 16.125], [9.415, 5.628, 10.778], [2.888, 1.296, 15.632], [8.233, 7.549, 19.311], [7.11, 3.514, 16.24], [6.59, 3.733, 14.664], [8.551, 9.712, 13.38], [2.51, 6.883, 15.223], [7.922, 4.642, 13.819], [10.132, 5.505, 12.363], [8.195, 7.698, 16.434]]}, "run_times": ["melt and quench of 2 cells with the learned potential PET-MAD, 64 runs (168 atoms): 2,917 to 5,629 s each on 4 vCPUs (AMD EPYC, Intel Xeon).", "r²SCAN relaxation, 128 runs (168 atoms): 474 to 12,619 s each on 16 vCPUs (AMD EPYC, Intel Xeon).", "HSE06 single point, 4 runs (168 atoms): 518 to 1,249 s each on 16 vCPUs (AMD EPYC, Intel Xeon)."]}